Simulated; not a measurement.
{"formula": "PbMn3(CO3)4", "space_group": "R32", "property": "relaxed structure and formation energy", "method": {"name": "r²SCAN+U (U = 1.7 eV on Mn)", "program": "our DFT code", "known_error": "On oxides and halides with a U in our tests, it missed measured formation enthalpies by 0.03 eV per atom and volumes by 1% on average. Its competing phases and elements may have used any of our builds. Put on one zero, their energies agreed within 0.13 meV per atom in nine of ten, but about one magnetic run in fifty ended in another state."}, "notes": ["A learned potential took the relaxation's first steps, and DFT finished it. No distortion of lower symmetry was looked for, except any that an order of spins or orbitals brings, so the crystal may be unstable against one.", "The values with spin–orbit coupling rest on a further run, with no atom moved and the spins started along c. All the others leave it out. In our tests on six compounds, our DFT code and VASP differed by 0.01 eV per atom on average in the coupling's effect on the formation energy.", "The hull is built from a list of measured and predicted phases of these elements, in the same method. Most of those were relaxed by a learned potential and then loosely by DFT, which in a few left the potential's cell as it was.", "The energies of the metals with a U, and of O₂, F₂ and Cl₂, each have a shift that is fitted to measured formation enthalpies.", "A label such as C1 counts that element's sites, in the structure's order.", "Our list of phases has no other structure of this formula, so none was compared.", "Its gap is called direct or indirect in the zone of the magnetic cell, which is twice as large as the crystal's primitive cell and folds its bands.", "In our tests on oxides of divalent Mn or Ni, the gap in r²SCAN with a U was mostly too narrow, by up to 1.8 eV.", "With spin–orbit coupling a gap in r²SCAN+U is usually too narrow, so it needn't be nearer the real one than the gap without.", "r²SCAN+U can choose the wrong magnetic order, or give one to a crystal that really has none."], "caution": "Some of these results are doubtful; see the notes after them.", "values": {"formation_energy_eV_per_atom": -1.771, "energy_above_hull_meV_per_atom": 16, "band_gap_eV": 3.99, "gap_is_direct": false, "least_direct_gap_eV": 4.02, "density_g_per_cm3": 4.42, "volume_Å3_per_atom": 11.49, "magnetic_order": "antiferromagnetic", "kind_of_order_is_decided_in_this_method": true, "net_moment_μB_per_formula_unit": 0.0, "formation_energy_with_spin_orbit_eV_per_atom": -1.753, "band_gap_with_spin_orbit_eV": 3.3, "dimensions_of_bonding": 3, "is_polar": false, "nearest_neighbours_Å": {"C–O": 1.28, "Mn–O": 2.13, "Pb–O": 2.53}, "neighbours": {"Pb": "6 O at 2.53 Å [PbO₆ trigonal prism]", "Mn": "6 O (2 at 2.13, 2 at 2.22 and 2 at 2.23 Å) [MnO₆ octahedron, angles 77 to 99°]", "C1 and C2": "3 O at 1.28 to 1.29 Å", "O1 and O2": "1 C at 1.29 Å and 2 Mn at 2.22 to 2.23 Å", "O3": "1 C at 1.28 Å, 1 Mn at 2.13 Å (C–O–Mn 135°) and 1 Pb at 2.53 Å"}, "shortest_distances_of_other_pairs_Å": {"Mn–Mn": 3.49, "Pb–Mn": 3.97}, "lowest_mixture_of_other_formulas": [{"formula": "MnCO3", "space_group": "R-3c", "share_of_atoms": 0.75, "formation_energy_eV_per_atom": -1.855, "structure_is_from": "the Materials Project"}, {"formula": "PbCO3", "space_group": "Pnma", "share_of_atoms": 0.25, "formation_energy_eV_per_atom": -1.583, "structure_is_from": "the Materials Project"}], "energy_above_that_mixture_meV_per_atom": 16}, "structure": {"cell": {"a": 9.841, "c": 8.22}, "sites": [["Pb", "3a", 0, 0, 0], ["Mn", "9d", 0.5401, 0, 0], ["C", "3b", 0, 0, 0.5], ["C", "9e", 0.4579, 0, 0.5], ["O", "9e", 0.5891, 0, 0.5], ["O", "9e", 0.869, 0, 0.5], ["O", "18f", 0.0042, 0.2079, 0.1853]], "relaxed_in": "r²SCAN+U (U = 1.7 eV on Mn)", "before_relaxation": {"source": "a calculated one from the Alexandria database", "space_group": "R32", "cell": {"a": 9.951, "c": 8.355}, "sites": [["Pb", "3a", 0, 0, 0], ["Mn", "9d", 0.5393, 0, 0], ["C", "3b", 0, 0, 0.5], ["C", "9e", 0.4593, 0, 0.5], ["O", "9e", 0.5904, 0, 0.5], ["O", "9e", 0.8692, 0, 0.5], ["O", "18f", 0.0027, 0.2065, 0.1856]]}}, "notes_on_the_results": {"notes": ["Through its 6 O, Pb shares corners with 6 Mn and 6 C. Through its 6 O, Mn shares edges with 2 Mn, and corners with 2 Pb and 6 C. Through its 3 O, C1 shares corners with 6 Mn. Through its 3 O, C2 shares corners with 2 Pb and 4 Mn.", "The formation energy is relative to fcc Pb, Mn's fitted energy, graphite and O₂'s fitted energy.", "Occupations of the d shells' natural orbitals, out of 1 for each spin, with U = 1.7 eV on Mn: Mn, majority 1.00 × 3, 0.99 × 2 and minority 0.08 × 2, 0.02 × 3.", "Its band edges weren't searched for again with spin–orbit coupling, so its gap with that may be too wide."]}, "run_times": {"relaxation_and_ground_state": ["The learned potential PET-OMat, first guess at the structure, which DFT may not use (20 atoms): 9 s on 4 vCPUs (Intel Xeon).", "Our DFT code, r²SCAN+U single point, 4 runs (20 atoms, spin-polarised): from 14 s (54 k-points) to 20 s (54 k-points, light settings) on 4 vCPUs, summing to 69 s.", "Our DFT code, r²SCAN+U single point, 10 runs (spin-polarised): from 6 s (40 atoms, 3×3×3 k-mesh, light settings) to 74 s (40 atoms, 88 k-points) on 16 vCPUs, summing to 3.6 min.", "Our DFT code, r²SCAN+U relaxation (20 atoms, 54 k-points, spin-polarised, 6 steps): 12 s on 16 vCPUs (Intel Xeon).", "Our DFT code, r²SCAN+U single point with band energies, 4 runs (40 atoms, spin-polarised): from 19 s (12 k-points, bands at 16 k-points) to 2.1 min (88 k-points, bands at 79 k-points) on 16 vCPUs (Intel Xeon), summing to 4.8 min.", "Our DFT code, r²SCAN+U+SOC single point with band energies (40 atoms, 12 k-points, bands at 16 k-points): 92 s on 16 vCPUs (Intel Xeon).", "Together these used 2.8 vCPU-hours."]}}